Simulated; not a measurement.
{"formula": "La2Al3Ge", "space_group": "Pmm2", "property": "orbital make-up of the electronic states", "method": {"name": "r²SCAN, with Löwdin's projections of the states", "program": "our DFT code", "known_error": "In our tests on 61 crystals, our DFT code and VASP agreed within 0.05 eV on a centre and 1 point on a share nine times in ten, but another choice of orbitals often changes a share by 10 to 60% of itself, and typically moves a centre by 0.1 eV, or by 0.3 for an early metal's d and 0.7 for a metal's p."}, "notes": ["Our DFT code projects the states on free atoms' orbitals, made orthogonal by Löwdin's method, and our own script averages over energy, so counts and shares are approximate.", "A shell's centre is the mean energy of the middle 80% of its filled states, over all its element's atoms, and its marks are the means around their 10% and 90% points. Its count includes its share of the bonds, so a formally empty shell has one too.", "Energies are from the Fermi level, and states are counted down to −12 eV, or −17 for La 5d, Al 3p, Ge 4s and Ge 4p. A shell may have gaps between its marks, so its centre is a mean and needn't be a level. Weight in a distant band can pull a mark far out, and the centre too.", "Densities of states are of both spins, and are converged to about 5%, except beside narrow peaks and in dips. Those at the Fermi level are averaged over about 0.1 eV, so beside a steep edge they take in its tail.", "The rest of the states lies in shells that aren't named, such as most elements' outer s, or in no orbital, as between the atoms. Most metals' empty p shells aren't projected on, so their neighbours' counts and shares take in part of that weight.", "The d shell of La is wide enough to take in part of the neighbours' states, so its weight in the filled states and at the Fermi level can be too high.", "The f shell of La is empty in the free atom, so its count is mixed in from other states, and its weight in the filled states and at the Fermi level depends much on the projection."], "caution": "The crystal's structure or ground state is in some doubt; see the notes after the results.", "structure": {"cell": {"a": 4.371, "b": 4.468, "c": 7.57}, "sites": [["La", "1a", 0, 0, 0], ["La", "1c", 0.5, 0, 0.4888], ["Al", "1b", 0, 0.5, 0.3279], ["Al", "1b", 0, 0.5, 0.6637], ["Al", "1d", 0.5, 0.5, 0.8292], ["Ge", "1d", 0.5, 0.5, 0.1592]], "relaxed_in": "r²SCAN", "starting_structure": "a calculated one from the Alexandria database"}, "values": {"filled_shells": {"La 5d": {"electrons_per_atom": 2.2, "centre_eV": -1.72, "lower_mark_eV": -5.9, "upper_mark_eV": -0.3}, "La 4f": {"electrons_per_atom": 0.1, "centre_eV": -1.64, "lower_mark_eV": -4.7, "upper_mark_eV": -0.2}, "Al 3p": {"electrons_per_atom": 2.2, "centre_eV": -2.36, "lower_mark_eV": -6.6, "upper_mark_eV": -0.6}, "Ge 4s": {"electrons_per_atom": 1.2, "centre_eV": -9.11, "lower_mark_eV": -9.7, "upper_mark_eV": -5.6}, "Ge 4p": {"electrons_per_atom": 3.0, "centre_eV": -2.81, "lower_mark_eV": -5.6, "upper_mark_eV": -1.3}}, "states_at_the_fermi_level_per_eV_per_atom": 0.38, "mean_states_per_eV_per_atom_in_ranges_from_the_fermi_level": {"−1.5 to 0 eV": 0.62, "−0.3 to 0 eV": 0.39, "0 to 0.3 eV": 0.37, "0 to 1.5 eV": 0.51}, "shares_at_the_fermi_level_percent": {"La 5d": 63, "Al 3p": 23, "La 4f": 5, "Ge 4p": 4, "the rest": 5}, "states_at_the_fermi_level_per_eV_per_atom_of_its_element": {"La 5d": 0.72, "La 4f": 0.057, "Al 3p": 0.18, "Ge 4s": 0.007, "Ge 4p": 0.098}}, "ground_state": {"method": "r²SCAN", "program": "our DFT code", "energy_above_hull_meV_per_atom": 2, "magnetic_order": "none"}, "notes_on_the_results": {"notes": ["Within 1.5 eV of the Fermi level the density of states, per eV and atom and averaged over about 0.1 eV, is highest (1.01) at −0.85 eV. It stays above half of that from −2.03 to −0.33 eV, which reaches beyond those 1.5 eV. Within 1.5 eV of the Fermi level it is lowest (0.16) at +0.60 eV.", "The remaining notes are on the crystal's structure and ground state.", "Learned potentials relaxed some other structures of this formula and put them higher, and DFT didn't calculate them, so one may still be lower."]}, "run_times": {"this_property": ["Our DFT code, r²SCAN single point with density of states (6 atoms, 320 k-points, 2,025-point k-mesh for the density of states): 18 s on 16 vCPUs (AMD EPYC)."]}}